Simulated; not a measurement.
{"formula": "NiV3(PO4)6", "space_group": "P1", "property": "magnetic ground state among collinear orders", "method": {"name": "r²SCAN+U (U = 2.4 eV on Ni and 1 eV on V)", "program": "dft", "known_error": "On oxides and halides with a U in our tests, it told rightly whether a magnet has a net moment or is an antiferromagnet in 158 of 184, missed measured ordered moments by 0.3 μB on average, and gave an order to 10 of 11 that really have none. Its competing phases and elements may have used any of our builds. Put on one zero, their energies agreed within 0.13 meV per atom in nine of ten, but about one magnetic run in fifty ended in another state."}, "notes": ["The moments are spins alone, and a site's is that within a sphere whose radius is about 0.4 of its atom's shortest bond.", "A label such as V2 counts that element's sites, in the structure's order.", "In our tests on oxides, the gap in r²SCAN with a U missed measured ones by 0.5 eV on average, and was about as often too wide as too narrow.", "With a U, an order of the d orbitals can distort a crystal far more than it really does."], "caution": "Some of these results are doubtful; see the notes after them.", "structure": {"cell": {"a": 8.195, "b": 8.241, "c": 8.537, "alpha": 61.47, "beta": 89.79, "gamma": 60.5}, "sites": [["Ni", "1a", 0, 0, 0], ["V", "1a", 0.2161, 0.5616, 0.6549], ["V", "1a", 0.4918, 0.0112, 0.4852], ["V", "1a", 0.7108, 0.5732, 0.1382], ["P", "1a", 0.1052, 0.0693, 0.3093], ["P", "1a", 0.3221, 0.0672, 0.8227], ["P", "1a", 0.3811, 0.5059, 0.3152], ["P", "1a", 0.604, 0.5118, 0.8162], ["P", "1a", 0.8241, 0.7956, 0.3127], ["P", "1a", 0.8843, 0.7929, 0.8181], ["O", "1a", 0.0861, 0.6546, 0.7982], ["O", "1a", 0.1286, 0.0445, 0.1443], ["O", "1a", 0.1484, 0.8619, 0.49], ["O", "1a", 0.1613, 0.0256, 0.8392], ["O", "1a", 0.1954, 0.6702, 0.1571], ["O", "1a", 0.2553, 0.1223, 0.3377], ["O", "1a", 0.2562, 0.2903, 0.8025], ["O", "1a", 0.3563, 0.4853, 0.5008], ["O", "1a", 0.3636, 0.0973, 0.6382], ["O", "1a", 0.4431, 0.4689, 0.7973], ["O", "1a", 0.4663, 0.2756, 0.345], ["O", "1a", 0.5141, 0.8887, 0.9853], ["O", "1a", 0.5298, 0.7385, 0.6357], ["O", "1a", 0.5481, 0.5469, 0.2822], ["O", "1a", 0.5871, 0.544, 0.9816], ["O", "1a", 0.6229, 0.9167, 0.3406], ["O", "1a", 0.7304, 0.9053, 0.6372], ["O", "1a", 0.8022, 0.3376, 0.8376], ["O", "1a", 0.8263, 0.6295, 0.274], ["O", "1a", 0.8344, 0.9783, 0.1534], ["O", "1a", 0.8631, 0.617, 0.9802], ["O", "1a", 0.8642, 0.9697, 0.8436], ["O", "1a", 0.901, 0.2701, 0.2728], ["O", "1a", 0.986, 0.6545, 0.497]], "relaxed_in": "r²SCAN+U (U = 2.4 eV on Ni and 1 eV on V)", "starting_structure": "a calculated one from the Materials Project"}, "values": {"magnetic_order": "ferromagnetic", "kind_of_order_is_decided_in_this_method": true, "net_moment_μB_per_formula_unit": 1.0, "magnetisation_T": 0.028, "site_moments_μB": {"Ni": 1.14, "V2": 0.04, "O2": -0.05, "O20": -0.05, "O5": 0.04, "O18": 0.03, "O22": -0.04, "O4": -0.04}, "list_of_orders_from_another_structure_or_filling": [{"order": "parallel spins", "energy_meV_per_magnetic_atom": 0}, {"order": "spins opposed in all of the Ni–Ni pairs at 8.20 Å, none at 8.24 Å and none at 8.54 Å", "energy_meV_per_magnetic_atom": 1.2}, {"order": "spins opposed in all of the Ni–Ni pairs at 8.20 Å, all at 8.24 Å and all at 8.54 Å", "energy_meV_per_magnetic_atom": 1.3}, {"order": "spins opposed in none of the Ni–Ni pairs at 8.20 Å, all at 8.24 Å and none at 8.54 Å", "energy_meV_per_magnetic_atom": 1.4}]}, "ground_state": {"method": "r²SCAN+U", "program": "dft", "energy_above_hull_meV_per_atom": 60}, "notes_on_the_results": {"notes": ["By their coarse meshes of k-points, the list's energies can be several meV off.", "The runs in the list of orders had another structure, spin state or filling of the orbitals than the ground state, so their energies don't measure the coupling of its spins.", "The crystal's relaxation began in space group R3 with 34 atoms in the primitive cell, and didn't keep that symmetry.", "The spins lie 8.2 Å or more apart and hardly couple, so they would be paramagnetic at all but the lowest temperatures.", "This is the lowest state found from 27 collinear starts. The list's distances and energies, per Ni, are from rougher runs with fewer k-points, on one structure close to the final one. With the two compared states relaxed and with the full k-points, the best other state (spins opposed in all of the pairs at 8.20 Å, all at 8.24 Å and all at 8.54 Å) lies 1.4 meV per Ni higher. The list leaves out further states, from +1.8 up.", "The starting structure's symmetry leaves electrons in a partly filled degenerate level, so strains that split it were tried too, and led to this state.", "Parallel spins gain 106 meV per Ni on leaving the crystal's symmetry, under which the electrons share a degenerate level's orbitals equally. That comes from filling some of those orbitals rather than others, together with the distortion, and mostly from the filling if the atoms hardly move.", "The electrons with a U may settle in several states, and this is the lowest that a search found in this cell. The orbitals with a U have less symmetry than the starting structure, and the atoms were free to follow. A run that starts from free atoms' orbitals, with high parallel spins, ends instead in another insulating state with moments of 2.1 μB. That lies 3 meV per atom above the lowest state that a search of the orbitals finds, with both on a starting guess that a learned potential had relaxed and DFT hadn't."]}}